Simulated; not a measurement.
{"formula": "YNiGa", "space_group": "P-62m", "property": "plasma frequency and Fermi velocity", "method": {"name": "r²SCAN", "program": "The DFT code and BoltzTraP2 26.3.1", "known_error": "In our tests on 28 metals, its plasma frequencies missed the measured ones by 13% in the median and were mostly too high, most of all in the magnets Fe and FeSn, at 1.7 and 2.6 times the measured."}, "notes": ["BoltzTraP2 interpolated the bands from 720 irreducible k-points. The sums over the Fermi surface are at 300 K, without spin–orbit coupling. The plasma frequency is Drude's, unscreened. All electrons are taken to have one mean free path λ, which isn't calculated. Correlations that make electrons heavier are left out."], "caution": "The crystal's structure or ground state is in some doubt; see the notes after the results.", "structure": {"cell": {"a": 6.985, "c": 3.762}, "sites": [["Y", "3f", 0.4142, 0, 0], ["Ni", "1a", 0, 0, 0], ["Ni", "2d", "1/3", "2/3", 0.5], ["Ga", "3g", 0.758, 0, 0.5]], "relaxed_in": "r²SCAN", "starting_structure": "a calculated one from the Open Quantum Materials Database"}, "values": {"plasma_frequency_eV": 4.1, "rms_fermi_velocity_1e5_m_per_s": 3.83, "resistivity_times_mean_free_path_1e-16_ohm_m2": 12.5, "lowest_plasma_frequency_eV": 3.46, "highest_plasma_frequency_eV": 5.14, "resistivity_times_mean_free_path_along_best_axis_1e-16_ohm_m2": 8.25, "resistivity_times_mean_free_path_along_worst_axis_1e-16_ohm_m2": 16.9}, "ground_state": {"method": "r²SCAN", "program": "dft", "energy_above_hull_meV_per_atom": 31, "magnetic_order": "none"}, "notes_on_the_results": {"notes": ["The plasma frequency is 3.46 eV in the ab plane and 5.14 along c, with a root mean square of 4.10. On their own k-mesh, these sums have 0.77 states per eV and atom at the Fermi level.", "The resistivity times λ is 16.9 × 10⁻¹⁶ Ω m² in the ab plane and 8.25 along c, with a harmonic mean of 12.5.", "The remaining notes are on the crystal's structure and ground state.", "The crystal lies 31 meV per atom above another structure of this formula, one from the Materials Project in space group Pnma."]}, "run_times": {"this_property": ["r²SCAN single point with band energies (9 atoms, 396 k-points, bands at 56 k-points): 40 s on 4 vCPUs (Intel Xeon).", "r²SCAN single point with band energies, 6 runs (9 atoms, 396 k-points): from 12 s (bands at 320 k-points) to 31 s (bands at 720 k-points) on 16 vCPUs, summing to 1.7 min.", "BoltzTraP2, band interpolation and Boltzmann transport, 4 runs (9 atoms, 6 bands): from 5 s (56 irreducible k-points) to 13 s (720 irreducible k-points) on 4 vCPUs (Intel Xeon), summing to 31 s.", "Together these used 32 vCPU-minutes."]}}